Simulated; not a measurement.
{"formula": "K3NaZn2Sn2", "space_group": "Pm", "property": "effective masses", "method": {"name": "r²SCAN without spin–orbit coupling or phonons, as the bare bands' conductivity masses, averaged over each edge's carriers at 300 K", "program": "The DFT code and BoltzTraP2 26.3.1", "known_error": "In our tests against HSE06 with spin–orbit coupling, r²SCAN's mean masses were 8% off for the electrons of 12 semiconductors and 13% off for the holes of nine, which were mostly too light."}, "notes": ["A carrier's mass is the harmonic mean over directions.", "The distance to the next band is the least at one k-point, among the states within 0.1 eV of the edge.", "Coordinates of k are in the reciprocal axes of the conventional cell."], "caution": "The crystal's structure or ground state is in some doubt; see the notes after the results.", "structure": {"cell": {"a": 6.477, "b": 6.103, "c": 6.967, "beta": 104.71}, "sites": [["K", "1a", 0, 0, 0], ["K", "1a", 0.3664, 0, 0.6759], ["K", "1b", 0.0906, 0.5, 0.3643], ["Na", "1b", 0.7366, 0.5, 0.6912], ["Zn", "2c", 0.5476, 0.2452, 0.1957], ["Sn", "1a", 0.8012, 0, 0.454], ["Sn", "1b", 0.325, 0.5, 0.9241]], "relaxed_in": "r²SCAN", "starting_structure": "a calculated one from the Open Quantum Materials Database"}, "values": {"electron_mass_mₑ": 0.64, "electron_masses_by_direction_mₑ": {"along b": 0.33, "at 9° from c": 1.1, "at 9° from the normal to the bc plane": 1.3}, "electron_density_of_states_mass_mₑ": 1.1, "effective_density_of_conduction_states_at_300_K_per_cm3": 2.8e+19, "conduction_bottom_at": "near k = (0.09, 0, 0.06)", "distance_to_the_next_conduction_band_eV": 0.67, "hole_mass_mₑ": 0.89, "hole_masses_by_direction_mₑ": {"at 15° from c": 0.48, "along b": 0.99, "at 15° from the normal to the bc plane": 3.6}, "hole_density_of_states_mass_mₑ": 1.2, "effective_density_of_valence_states_at_300_K_per_cm3": 3.4e+19, "valence_top_at": "zone-boundary point k = (0.5, 0, −0.5)", "distance_to_the_next_valence_band_eV": 0.56}, "ground_state": {"method": "r²SCAN", "program": "dft", "energy_above_hull_meV_per_atom": 21, "magnetic_order": "none"}, "notes_on_the_results": {"notes": ["The remaining notes are on the crystal's structure and ground state.", "In r²SCAN, a gap as narrow as this crystal's is often half the real one, or less."]}, "run_times": {"this_property": ["r²SCAN single point with band energies, 2 runs (8 atoms, 90 k-points): 30 s (bands at 1 k-point) and 40 s (bands at 63 k-points) on 4 vCPUs (Intel Xeon).", "r²SCAN single point with band energies, 5 runs (8 atoms, 90 k-points): from 8 s (bands at 153 k-points) to 30 s (bands at 320 k-points) on 16 vCPUs, summing to 1.8 min.", "BoltzTraP2, band interpolation and Boltzmann transport (8 atoms, 3 bands, 722 irreducible k-points): 25 s on 4 vCPUs (Intel Xeon).", "Together these used 35 vCPU-minutes."]}}